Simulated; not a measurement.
{"series": "cyclo[C(CCH3)CCHCHCH]*, on the clean faces of conductors", "what_changes": "the face", "about": "These values are gathered from the members' own records, and the series may have further members that aren't given here. A pair of members is compared in the methods that have both. The methods disagree on it if two put it in opposite orders, each by more than any stated margin, and it's otherwise too close to tell if one is within that margin. Signs are counted likewise. A percentage is null where the mean size is within the margin. Agreement between methods doesn't show that they're right.", "quantities": [{"quantity": "the energy of 7 CH4(g) → cyclo[C(CCH3)CCHCHCH]* + 11 H2(g), in eV", "methods_and_checks": ["Plane-wave PAW DFT. rev-vdW-DF2 made the structures and vibrations, from starts that learned potentials proposed, and r²SCAN+rVV10, optB88-vdW and RPBE are single points on those structures. optB88-vdW is close kin to rev-vdW-DF2, so their agreement shows little, and RPBE has no dispersion, so it binds large fragments too weakly. A star marks what is adsorbed. Each fragment is alone in its cell on a clean face, where a film that grows is crowded and rough. Energies are electronic, with no zero-point energy unless they say so. Against 9 binding energies of H, O and small molecules on Ru, Rh and Ir, derived from measurements, the mean absolute error was 0.33 eV (29% of the mean size) in rev-vdW-DF2, 0.49 (43%) in r²SCAN+rVV10, 0.33 (29%) in optB88-vdW and 0.29 (25%) in RPBE. In rev-vdW-DF2, all of them were too strong. RPBE's error is mostly that of NH₃ and two alkanes, which it binds too weakly or not at all. In rev-vdW-DF2, 7 differences between them of over 0.2 eV (0.61 on average) were 25% off, and 100% had the right sign. So rev-vdW-DF2 missed our pass mark (0.2 eV and 25%, with differences under 50% off and 85% right in sign). Trends between faces are barely tested. No measured case had a halogen, a precursor or a large ligand, or was on Mo or a compound."], "members": [{"member": "CoSi₂(111)", "rev-vdW-DF2": 7.63, "r²SCAN+rVV10": 8.55, "optB88-vdW": 7.65, "RPBE": 9.73}, {"member": "NiAl(110)", "rev-vdW-DF2": 8.1, "r²SCAN+rVV10": 8.98, "optB88-vdW": 8.04, "RPBE": 10.38}, {"member": "NiSi(111)", "rev-vdW-DF2": 7.05, "r²SCAN+rVV10": 7.92, "optB88-vdW": 6.99, "RPBE": 8.96}, {"member": "NiSi₂(111)", "rev-vdW-DF2": 7.66, "r²SCAN+rVV10": 8.57, "optB88-vdW": 7.59, "RPBE": 9.58}], "agreement": {"margin": 0.05, "all methods but RPBE": {"on_each_member's_sign": {"agree": 4, "disagree": 0}, "on_each_pair's_order": {"agree": 5, "disagree": 0, "too_close_to_tell": 1}}, "all methods": {"on_each_member's_sign": {"agree": 4, "disagree": 0}, "on_each_pair's_order": {"agree": 5, "disagree": 0, "too_close_to_tell": 1}}, "r²SCAN+rVV10 against rev-vdW-DF2": {"on_each_member's_sign": {"agree": 4, "disagree": 0}, "on_each_pair's_order": {"agree": 5, "disagree": 0, "too_close_to_tell": 1}, "mean_difference": 0.895, "mean_absolute_difference_as_percent_of_the_mean_size": 11.8, "mean_absolute_difference_in_changes_between_members_as_percent_of_their_mean_size": 5.7}, "optB88-vdW against rev-vdW-DF2": {"on_each_member's_sign": {"agree": 4, "disagree": 0}, "on_each_pair's_order": {"agree": 5, "disagree": 0, "too_close_to_tell": 1}, "mean_difference": -0.0425, "mean_absolute_difference_as_percent_of_the_mean_size": 0.7, "mean_absolute_difference_in_changes_between_members_as_percent_of_their_mean_size": 8.5}, "RPBE against rev-vdW-DF2": {"on_each_member's_sign": {"agree": 4, "disagree": 0}, "on_each_pair's_order": {"agree": 5, "disagree": 0, "too_close_to_tell": 1}, "mean_difference": 2.05, "mean_absolute_difference_as_percent_of_the_mean_size": 27.0, "mean_absolute_difference_in_changes_between_members_as_percent_of_their_mean_size": 40.6}}}]}